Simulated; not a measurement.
{"formula": "Ti2Ni2Sn", "space_group": "P4/mbm", "property": "Mössbauer parameters", "of": {"nucleus": "119Sn"}, "method": {"name": "r²SCAN", "program": "dft", "known_error": "In our tests its isomer shifts missed 27 measured ones by 0.12 mm/s on average, and its splittings were typically a quarter off, and too large for tin(II)."}, "notes": ["The parameters are for atoms at rest. Velocities are for the γ ray of 23.87 keV. The splitting has the sign of eQVzz, for the excited level's tabulated quadrupole moment Q of −132 mb (Stone, IAEA, INDC(NDS)-0833, 2021).", "The isomer shift is against CaSnO₃ or SnO₂, from the density at the nucleus by a straight line that is fitted to the measured shifts of 27 sites. How well it ranks similar crystals hasn't been tested.", "Spin–orbit coupling is left out, which can move the gradients at and beside Sn. In our tests it moved some heavy elements' by next to nothing, and Bi's in Bi₂Se₃ by over half."], "structure": {"cell": {"a": 6.84, "c": 3.149}, "sites": [["Ti", "4g", 0.1654, 0.6654, 0], ["Ni", "4h", 0.374, 0.874, 0.5], ["Sn", "2b", 0, 0, 0.5]], "relaxed_in": "r²SCAN", "starting_structure": "a calculated one from the Alexandria database"}, "values": {"sites": {"Sn": {"isomer_shift_mm_per_s": 1.46, "quadrupole_splitting_mm_per_s": -0.97, "Vzz_1e21_V_per_m2": 11.7, "asymmetry": 0, "Vzz_axis": "along c"}}}, "ground_state": {"method": "r²SCAN", "program": "dft", "energy_above_hull_meV_per_atom": 43, "magnetic_order": "none"}, "notes_on_the_results": {"notes": ["By Löwdin's projections, Sn's valence shell holds 1.38 s and 3.25 p electrons, of which the p orbital along the axis of Vzz holds 0.94 electrons, and the two across it 1.15 each on average. These counts move charge from anions to cations, so they compare only between sites with like neighbours, and to about 0.03 electron. In our tests such counts followed large changes of a gradient, but not always those of about 10%. In a few test crystals an s electron was worth about +3.6 mm/s of shift, and a p electron −0.4.", "The remaining notes are on the crystal's structure and ground state.", "Another structure of this formula, one built by analogy in space group P4_2/mnm, lies 30 meV per atom below the crystal."]}, "run_times": {"this_property": ["r²SCAN single point with electric field gradients (10 atoms, 2,592 k-points): 20 s on 16 vCPUs (AMD EPYC).", "r²SCAN single point with electric field gradients (10 atoms, 1,274 k-points): 55 s on 4 vCPUs (Intel Xeon).", "r²SCAN single point (10 atoms, 550 k-points): 43 s on 4 vCPUs (Intel Xeon).", "Together these used 12 vCPU-minutes."]}}